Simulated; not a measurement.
{"series": "Core levels of the products of the adsorption of SiHx on Ru(0001), with a quarter layer of O in hcp hollows (2×2)", "what_changes": "the number of H", "about": "These values are gathered from the members' own records, and the series may have further members that aren't given here. A pair of members is compared in the methods that have both. The methods disagree on it if two put it in opposite orders, each by more than any stated margin, and it's otherwise too close to tell if one is within that margin. Signs are counted likewise. A percentage is null where the mean size is within the margin. Agreement between methods doesn't show that they're right.", "quantities": [{"quantity": "Si 2p3/2 binding energy from the Fermi level, in eV", "methods_and_checks": ["Plane-wave PAW DFT in VASP 6.6.1, as the difference of total energies with and without a core hole, corrected on a surface for the hole's periodic images. Each functional takes the same structure, which r²SCAN+rVV10 in our DFT code relaxed, mostly from a learned potential's proposal. Each element's binding energies are tied to one measured line, so the functionals' agreement on their size shows little, and it's their changes between members that test them. The runs have a frozen core, and on our test molecules r²SCAN's 2p shifts of Al, Si, P and S were on average 6 to 7% larger than all-electron PySCF's, by up to 0.6 eV, and some metals' were off by as large a share or more. A small shift whose initial- and final-state parts nearly cancel can be off by a larger one. A member with unlike atoms of an element gives the sort that its note names. Unless the quantity names an element, that atom can be of another element from one member to the next, as the one that binds comes first. Outside metals each face has its own zero, its vacuum level, so a change of binding energy between faces includes that of their potentials, and spectra wouldn't show it as it stands. Members can differ in their site and coverage, and their own records have the known errors."], "members": [{"member": "SiH3", "note": "2p3/2 of Si in SiH2, bonded to 2 H, and to O and 2 Ru of the surface; its sort is unchecked against measurements", "r²SCAN": 99.73, "RPBE": 99.76, "PBEsol": 99.77}, {"member": "SiH4", "note": "2p3/2 of Si in SiH2, bonded to 2 H, and to 3 Ru of the surface; its sort is unchecked against measurements", "r²SCAN": 99.46, "RPBE": 99.52, "PBEsol": 99.58}], "agreement": {"margin": 0.1, "all methods": {"on_each_member's_sign": {"agree": 2, "disagree": 0}, "on_each_pair's_order": {"agree": 1, "disagree": 0}}, "RPBE against r²SCAN": {"on_each_member's_sign": {"agree": 2, "disagree": 0}, "on_each_pair's_order": {"agree": 1, "disagree": 0}, "mean_difference": 0.045, "mean_absolute_difference_as_percent_of_the_mean_size": 0.0, "mean_absolute_difference_in_changes_between_members_as_percent_of_their_mean_size": 11.1}, "PBEsol against r²SCAN": {"on_each_member's_sign": {"agree": 2, "disagree": 0}, "on_each_pair's_order": {"agree": 1, "disagree": 0}, "mean_difference": 0.08, "mean_absolute_difference_as_percent_of_the_mean_size": 0.1, "mean_absolute_difference_in_changes_between_members_as_percent_of_their_mean_size": 29.6}}}, {"quantity": "shift from the substrate's own line, of a surface atom that the species has changed, in eV", "methods_and_checks": ["Plane-wave PAW DFT in VASP 6.6.1, as the difference of total energies with and without a core hole, corrected on a surface for the hole's periodic images. Each functional takes the same structure, which r²SCAN+rVV10 in our DFT code relaxed, mostly from a learned potential's proposal. Each element's binding energies are tied to one measured line, so the functionals' agreement on their size shows little, and it's their changes between members that test them. The runs have a frozen core, and on our test molecules r²SCAN's 2p shifts of Al, Si, P and S were on average 6 to 7% larger than all-electron PySCF's, by up to 0.6 eV, and some metals' were off by as large a share or more. A small shift whose initial- and final-state parts nearly cancel can be off by a larger one. A member with unlike atoms of an element gives the sort that its note names. Unless the quantity names an element, that atom can be of another element from one member to the next, as the one that binds comes first. Outside metals each face has its own zero, its vacuum level, so a change of binding energy between faces includes that of their potentials, and spectra wouldn't show it as it stands. Members can differ in their site and coverage, and their own records have the known errors."], "members": [{"member": "SiH3", "note": "3d5/2 of surface Ru bonded to H and 9 Ru, and to Si of the species; its sort is unchecked against measurements", "r²SCAN": -0.28, "RPBE": -0.26, "PBEsol": -0.27}, {"member": "SiH4", "note": "3d5/2 of surface Ru bonded to H, O and 9 Ru, and to Si of the species; its sort is unchecked against measurements", "r²SCAN": 0.01, "RPBE": 0.0, "PBEsol": -0.02}], "agreement": {"margin": 0.1, "all methods": {"on_each_member's_sign": {"agree": 1, "disagree": 0, "too_close_to_tell": 1}, "on_each_pair's_order": {"agree": 1, "disagree": 0}}, "RPBE against r²SCAN": {"on_each_member's_sign": {"agree": 1, "disagree": 0, "too_close_to_tell": 1}, "on_each_pair's_order": {"agree": 1, "disagree": 0}, "mean_difference": 0.005, "mean_absolute_difference_as_percent_of_the_mean_size": 10.3, "mean_absolute_difference_in_changes_between_members_as_percent_of_their_mean_size": 10.3}, "PBEsol against r²SCAN": {"on_each_member's_sign": {"agree": 1, "disagree": 0, "too_close_to_tell": 1}, "on_each_pair's_order": {"agree": 1, "disagree": 0}, "mean_difference": -0.01, "mean_absolute_difference_as_percent_of_the_mean_size": 13.8, "mean_absolute_difference_in_changes_between_members_as_percent_of_their_mean_size": 13.8}}}]}